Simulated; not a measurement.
{"formula": "YMgPd4Ga2", "space_group": "P4/mmm", "property": "relaxed structure and formation energy", "method": {"name": "r²SCAN", "program": "dft", "known_error": "On alloys and other crystals with few anions or none in our tests, it missed measured formation enthalpies by 0.05 eV per atom and volumes by 1.5% on average. Its competing phases and elements may have used any of our builds. Put on one zero, their energies agreed within 0.13 meV per atom in nine of ten, but about one magnetic run in fifty ended in another state."}, "notes": ["The hull is built from a list of measured and predicted phases of these elements, in the same method. Most of those were relaxed by a learned potential and then loosely by DFT, which in a few left the potential's cell as it was.", "In our tests the cohesive energies of 22 transition metals missed by 0.4 eV per atom on average, and a compound carries its elements' errors in proportion.", "The states at the Fermi level are averaged over about 0.1 eV.", "A label such as Ga1 counts that element's sites, in the structure's order.", "The formation energy is relative to hcp Y (ferromagnetic in r²SCAN, unlike the real metal; the moments lower that metal by about 40 meV per Y atom), hcp Mg, fcc Pd (ferromagnetic in r²SCAN, unlike the real metal; the moments lower that metal by about 10 meV per Pd atom) and α-Ga.", "Our list of phases has no other structure of this formula, so none was compared."], "values": {"formation_energy_eV_per_atom": -0.736, "energy_above_hull_meV_per_atom": 84, "cohesive_energy_eV_per_atom": 4.22, "band_gap_eV": 0.0, "states_at_fermi_level_per_eV_per_atom": 0.46, "unenhanced_sommerfeld_coefficient_mJ_per_K2_per_mol_of_atoms": 1.08, "density_g_per_cm3": 8.58, "volume_Å3_per_atom": 16.4, "magnetic_order": "none", "dimensions_of_bonding": 3, "is_polar": false, "nearest_neighbours_Å": {"Mg–Pd": 2.7, "Pd–Ga": 2.7, "Y–Pd": 2.85}, "neighbours": {"Y": "8 Pd at 2.85 Å and 6 Ga (4 at 3.19 and 2 at 3.22 Å)", "Mg": "8 Pd at 2.70 Å and 6 Ga (4 at 3.19 and 2 at 3.22 Å)", "Pd": "2 Mg at 2.70 Å, 4 Ga (2 at 2.70 and 2 at 2.85 Å), 2 Y at 2.85 Å and 5 Pd (1 at 2.96 and 4 at 3.19 Å)", "Ga1": "8 Pd at 2.70 Å, 4 Mg at 3.19 Å and 2 Y at 3.22 Å", "Ga2": "8 Pd at 2.85 Å, 4 Y at 3.19 Å and 2 Mg at 3.22 Å"}, "lowest_mixture_of_other_formulas": [{"formula": "YPd3Ga2", "space_group": "P6_3/mmc", "share_of_atoms": 0.6, "formation_energy_eV_per_atom": -0.853, "structure_is_from": "Alexandria"}, {"formula": "Mg5Pd6Ga", "space_group": "Immm", "share_of_atoms": 0.3, "formation_energy_eV_per_atom": -0.721, "structure_is_from": "Alexandria"}, {"formula": "YPd2Ga", "space_group": "Pnma", "share_of_atoms": 0.1, "formation_energy_eV_per_atom": -0.921, "structure_is_from": "the Materials Project"}], "energy_above_that_mixture_meV_per_atom": 84}, "structure": {"cell": {"a": 4.514, "c": 6.439}, "sites": [["Y", "1a", 0, 0, 0], ["Mg", "1d", 0.5, 0.5, 0.5], ["Pd", "4i", 0, 0.5, 0.2704], ["Ga", "1b", 0, 0, 0.5], ["Ga", "1c", 0.5, 0.5, 0]], "relaxed_in": "r²SCAN", "before_relaxation": {"source": "a calculated one from the Open Quantum Materials Database", "space_group": "P4/mmm", "cell": {"a": 4.566, "c": 6.47}, "sites": [["Y", "1a", 0, 0, 0], ["Mg", "1d", 0.5, 0.5, 0.5], ["Pd", "4i", 0, 0.5, 0.2699], ["Ga", "1b", 0, 0, 0.5], ["Ga", "1c", 0.5, 0.5, 0]]}}, "notes_on_the_results": {"notes": ["DFT reaches this structure both by itself and after a learned potential has taken the relaxation's first steps. No distortion of lower symmetry was looked for, except any that an order of spins or orbitals brings, so the crystal may be unstable against one.", "No lower state came from starting with parallel spins."]}, "run_times": {"relaxation_and_ground_state": ["The learned potential PET-MAD, first guess at the structure, which DFT may not use (8 atoms): 17 s on 4 vCPUs (Intel Xeon).", "r²SCAN single point, 6 runs (8 atoms): from 5 s (256 k-points, light settings) to 15 s (640 k-points) on 4 vCPUs (Intel Xeon), summing to 64 s.", "r²SCAN relaxation, 3 runs (8 atoms): from 10 s (108 k-points, 5 steps) to 19 s (256 k-points, 6 steps) on 4 vCPUs (Intel Xeon), summing to 44 s.", "r²SCAN relaxation (8 atoms, 640 k-points, 6 steps): 19 s on 16 vCPUs (Intel Xeon).", "r²SCAN single point with band energies (8 atoms, 360 k-points, bands at 160 k-points): 18 s on 4 vCPUs (Intel Xeon).", "Together these used 15 vCPU-minutes."]}}